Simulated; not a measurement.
{"formula": "LaZnInTe3", "space_group": "Cmcm", "property": "band gap under pressure", "method": {"name": "r²SCAN+rVV10, from cells of slightly less and more volume with the shape and atoms relaxed, at 0 K", "program": "dft", "known_error": "In our tests of r²SCAN on nine mostly stiff crystals without moments, the gap's dE/d ln V was on average 1.0 eV from the measured one and its dE/dP 7 meV per GPa, though a soft crystal's error per GPa can be many times that."}, "notes": ["The slopes leave out spin–orbit coupling, which can change them.", "The remaining notes are on the crystal's structure and ground state.", "The gap in r²SCAN+rVV10 is typically 20 to 30% too narrow, by our tests."], "caution": "Some of these results are doubtful; see the notes after them.", "values": {"gap_slope_with_pressure_meV_per_GPa": -149, "gap_slope_with_log_volume_eV": 3.58, "least_direct_gap_slope_with_log_volume_eV": 2.82, "hydrostatic_bulk_modulus_GPa": 24.1}, "structure": {"cell": {"a": 4.44, "b": 14.954, "c": 11.985}, "sites": [["La", "4a", 0, 0, 0], ["Zn", "4c", 0, 0.4656, 0.25], ["In", "4c", 0, 0.7557, 0.25], ["Te", "4c", 0, 0.0757, 0.25], ["Te", "8f", 0, 0.3575, 0.0742]], "relaxed_in": "r²SCAN+rVV10", "starting_structure": "a calculated one from the Open Quantum Materials Database"}, "ground_state": {"method": "r²SCAN+rVV10", "program": "dft", "energy_above_hull_meV_per_atom": 107, "band_gap_eV": 1.25, "band_gap_with_spin_orbit_eV": 1.19, "magnetic_order": "none"}, "notes_on_the_results": {"notes": ["With 2% less and more volume (steps of 0.02 in ln V), and the shape and atoms relaxed, the pressure changes by +0.52 and −0.45 GPa, which is a bulk modulus of 24.1 GPa. Each 1% of volume changes a by 0.17%, b by 0.55% and c by 0.28%.", "The r²SCAN+rVV10 gap changes by −73 meV when squeezed and by +70 meV when stretched, so dE/d ln V is 3.58 eV and dE/dP is −148.6 meV per GPa.", "The least direct gap changes by −57 meV when squeezed and by +56 meV when stretched, so its dE/d ln V is 2.82 eV and its dE/dP is −117.0 meV per GPa.", "Its elastic constants didn't settle whether the structure is mechanically stable, and these results are for it with its symmetry kept."]}, "run_times": {"this_property": ["r²SCAN+rVV10 relaxation in a fixed cell, 6 runs (12 atoms, 120 k-points): from 12 s (1 step) to 28 s (4 steps) on 16 vCPUs (AMD EPYC), summing to 2.0 min.", "r²SCAN+rVV10 single point with band energies, 3 runs (12 atoms, 24 k-points, bands at 57 k-points): 12 to 13 s each on 16 vCPUs (AMD EPYC), summing to 37 s.", "Together these used 42 vCPU-minutes."]}}